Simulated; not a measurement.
{"formula": "Na2CrHf2S6", "space_group": "C2/m", "property": "effective masses", "method": {"name": "r²SCAN without spin–orbit coupling or phonons, as the bare bands' conductivity masses, averaged over each edge's carriers at 300 K", "program": "The DFT code and BoltzTraP2 26.3.1", "known_error": "We have no test on magnets or on bands as narrow as its holes', whose masses depend strongly on the functional, and whose real carriers often hop as small polarons."}, "notes": ["A carrier's mass is the harmonic mean over directions.", "The distance to the next band is the least at one k-point, among the states within 0.1 eV of the edge.", "The moments are held in their order, which a real crystal may have lost at 300 K. Another order, even of nearly the same energy, can halve or double a heavy mass.", "The remaining notes are on the crystal's structure and ground state.", "r²SCAN can choose the wrong magnetic order, or give one to a crystal that really has none.", "r²SCAN puts the magnetic metals Cr, Fe and Co too low in energy beside many of their compounds, so this crystal's energy above the hull may be too high."], "caution": "Some of these results are doubtful; see the notes after them.", "structure": {"cell": {"a": 6.323, "b": 11.081, "c": 7.015, "beta": 106.89}, "sites": [["Na", "4g", 0, 0.1627, 0], ["Cr", "2c", 0, 0, 0.5], ["Hf", "4h", 0, 0.3302, 0.5], ["S", "4i", 0.2583, 0, 0.2959], ["S", "8j", 0.2438, 0.17, 0.7168]], "relaxed_in": "r²SCAN", "starting_structure": "a calculated one from the Alexandria database"}, "values": {"electron_mass_mₑ": 1.4, "electron_masses_by_direction_mₑ": {"along b": 0.82, "normal to the bc plane": 1.3, "along c": 4.3}, "electron_density_of_states_mass_mₑ": 2.2, "effective_density_of_conduction_states_at_300_K_per_cm3": 8.5e+19, "distance_to_the_next_conduction_band_of_its_spin_eV": 0.03, "hole_mass_mₑ": 3.8, "hole_masses_by_direction_mₑ": {"along b": 2.1, "at 2° from a": 4.0, "at 2° from the normal to the ab plane": 17}, "hole_density_of_states_mass_mₑ": 5.6, "effective_density_of_valence_states_at_300_K_per_cm3": 3.3e+20, "distance_to_the_next_valence_band_of_its_spin_eV": 1.14}, "ground_state": {"method": "r²SCAN", "program": "dft", "energy_above_hull_meV_per_atom": 7, "magnetic_order": "antiferromagnetic"}, "notes_on_the_results": {"notes": ["The gap of these bands, 0.38 eV, is well under HSE06's, 1.41, but HSE06 can overstate the gaps of such compounds, so either may be the nearer.", "The real crystal may be a metal, without these band edges.", "The magnetic cell is twice as large as the crystal's primitive cell. That folds the bands, so the next band can be the same one, brought from another wavevector.", "The remaining notes are on the crystal's structure and ground state.", "Without a U, the gap in r²SCAN of a compound with moments on an open d shell can be several times too narrow."]}, "run_times": {"this_property": ["r²SCAN single point with band energies, 5 runs (22 atoms, 256 k-points, spin-polarised): from 66 s (bands at 39 k-points) to 2.7 min (bands at 320 k-points) on 16 vCPUs (Intel Xeon), summing to 9.1 min.", "BoltzTraP2, band interpolation and Boltzmann transport (22 atoms, 14 bands, 528 irreducible k-points): 5 s on 4 vCPUs (Intel Xeon).", "Together these used 2.4 vCPU-hours."]}}